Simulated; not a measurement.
{"formula": "PbTiO3", "space_group": "P4mm", "property": "core-level binding energy in X-ray photoemission", "of": {"line": "Pb 4f7/2"}, "method": {"name": "HSE06 without the valence electrons' spin–orbit coupling, with a core electron taken out of one atom in a supercell of 40 atoms, and the valence electrons relaxed (ΔSCF)", "program": "dft", "known_error": "In our tests without moments, this calculation in HSE06 put 15 measured lines of elements past Ti too low by 0.4 to 2.8 eV, so only differences between one element's crystals should be set against measurements."}, "notes": ["The hole leaves the supercell charged. The DFT code adds 0.43 eV for its periodic images, with the electrons' permittivity of 5.7 to 6.0 that it gives in r²SCAN.", "Counted from the valence band's top, an energy tells as much of that top as of the atom's charge, and a spectrum that is counted from the Fermi level would lie higher.", "The energies are the calculation's own, with no measured line to set their scale. In the supercell, the DFT code's search for a lower state of the electrons was off. Satellites, vibrations and surfaces are left out.", "The remaining notes are on the crystal's structure and ground state.", "The gap in r²SCAN is typically 20 to 30% too narrow, by our tests."], "caution": "The crystal's structure or ground state is in some doubt; see the notes after the results.", "values": {"binding_energy_from_the_valence_band_top_eV": 135.08, "counted_from": "the valence band's top"}, "structure": {"cell": {"a": 3.842, "c": 4.486}, "sites": [["Pb", "1a", 0, 0, 0], ["Ti", "1b", 0.5, 0.5, 0.4515], ["O", "1b", 0.5, 0.5, 0.8397], ["O", "2c", 0.5, 0, 0.3486]], "relaxed_in": "r²SCAN", "starting_structure": "a measured one from the Crystallography Open Database"}, "ground_state": {"method": "r²SCAN", "program": "dft", "energy_above_hull_meV_per_atom": 0, "magnetic_order": "none"}, "notes_on_the_results": {"notes": ["The same calculation in plain r²SCAN gives 136.64 eV. Part of that difference is the core's own, and alike in all of the element's crystals.", "The remaining notes are on the crystal's structure and ground state.", "Its cell's c ends 8% longer than in the measured structure from which it began, which is beyond the usual error."]}, "run_times": {"this_property": ["HSE06 single point (5 atoms, 64 k-points): 7 s on 16 vCPUs (AMD EPYC).", "r²SCAN DFPT permittivity and Born charges with their ground state (5 atoms, 256 k-points, 256-point k-mesh for the density and further k-points of its own for the field's response): 9 s on 4 vCPUs (AMD EPYC).", "pydefect, image-charge correction: 2 s on 4 vCPUs (AMD EPYC).", "HSE06 ΔSCF core-level binding energy from a ground state and a spin-polarised core-hole run (40 atoms, 2×2×2 k-mesh): 4.7 min on 16 vCPUs (AMD EPYC).", "r²SCAN single point (5 atoms, 64 k-points): 4 s on 4 vCPUs (AMD EPYC).", "r²SCAN ΔSCF core-level binding energy from a ground state and a spin-polarised core-hole run (40 atoms, 2×2×2 k-mesh): 28 s on 16 vCPUs (AMD EPYC).", "Together these used 86 vCPU-minutes."]}}